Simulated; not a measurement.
{"formula": "Hf2ZrN4", "space_group": "Cmcm", "property": "band gap", "method": {"name": "HSE06, without phonons or spin–orbit coupling, but for the values that name the coupling", "program": "dft"}, "notes": ["HSE06's band edges were sought on its k-mesh, at points where the ground state's bands lie at or near their edges, and where its own levels pointed to a narrower gap. So a place that symmetry doesn't fix is usually taken from those bands, and is only rough.", "The change that spin–orbit coupling makes to the gap is from HSE06 made self-consistent with it.", "Coordinates of k are in the reciprocal axes of the conventional cell."], "structure": {"cell": {"a": 3.105, "b": 10.361, "c": 10.426}, "sites": [["Hf", "8f", 0, 0.3684, 0.0727], ["Zr", "4c", 0, 0.1151, 0.25], ["N", "4a", 0, 0, 0], ["N", "4c", 0, 0.4726, 0.25], ["N", "8f", 0, 0.27, 0.6205]], "relaxed_in": "r²SCAN", "starting_structure": "a calculated one from the Open Quantum Materials Database"}, "values": {"band_gap_eV": 0.73, "gap_type": "indirect", "valence_top_at": "Γ", "conduction_bottom_at": "near k = (0, 0.67, 0)", "least_direct_gap_eV": 1.0, "least_direct_gap_at": "near k = (0, 0.67, 0)", "band_gap_with_spin_orbit_eV": 0.74, "least_direct_gap_with_spin_orbit_eV": 1.0}, "ground_state": {"method": "r²SCAN", "program": "dft", "energy_above_hull_meV_per_atom": 0, "band_gap_eV": 0.25, "band_gap_with_spin_orbit_eV": 0.25, "magnetic_order": "none"}, "notes_on_the_results": {"on_the_method": {"known_error": "In our tests on 27 semiconductors to which it gave under 1 eV, HSE06 missed the measured gap by 0.2 eV on average."}}, "run_times": {"this_property": ["HSE06 single point with band energies, 3 runs (14 atoms): from 22 s (24 k-points, bands at 1 k-point) to 1.7 min (96 k-points, bands at 6 k-points) on 16 vCPUs (AMD EPYC), summing to 3.4 min.", "HSE06+SOC single point with band energies (14 atoms, 24 k-points, bands at 1 k-point): 2.6 min on 16 vCPUs (AMD EPYC).", "Together these used 96 vCPU-minutes."]}}